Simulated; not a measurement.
{"formula": "AuInS", "space_group": "P2_1/c", "property": "infrared spectrum", "method": {"name": "r²SCAN, from the harmonic vibrations at Γ and the Born charges", "program": "dft", "known_error": "In our tests of r²SCAN on 200 measured infrared and Raman lines of 41 crystals, half of the frequencies were within 1.6% and nine in ten within 7%, soft ones worst, but no intensity was compared with a measurement."}, "notes": ["By symmetry, the optical modes are 9Ag + 9Bg, seen in Raman spectra alone; and 8Au + 7Bu, seen in infrared spectra alone.", "Only a few kinds of bond are examined in naming a mode's motion, so it may also stretch others.", "The lines are at their harmonic, transverse frequencies. Stability away from Γ wasn't calculated. Intensities are areas, averaged over directions and for a mole of the formula as it's written. A relative one has the largest as 100, and is null where symmetry forbids the line. Brackets give the direction of the field that is absorbed. Only the main shares of the kinetic energy are given.", "The values leave out spin–orbit coupling.", "The remaining notes are on the crystal's structure and ground state.", "The gap in r²SCAN is typically 20 to 30% too narrow, by our tests."], "structure": {"cell": {"a": 6.608, "b": 6.419, "c": 7.206, "beta": 114.58}, "sites": [["Au", "4e", 0.2342, 0.2417, 0.2561], ["In", "4e", 0.3674, 0.6139, 0.1963], ["S", "4e", 0.1397, 0.6263, 0.8017]], "relaxed_in": "r²SCAN", "starting_structure": "a calculated one from the Alexandria database"}, "values": {"infrared_active_lines": 15, "strongest_line_cm-1": 272, "its_intensity_km_per_mol": 298, "total_intensity_km_per_mol": 987, "highest_polar_longitudinal_frequency_cm-1": 306, "lines": [{"frequency_cm-1": 29, "symmetry": "Ag", "relative_intensity": null, "raman_active": true, "kinetic_energy": "Au 67%, In 26%"}, {"frequency_cm-1": 35, "symmetry": "Bg", "relative_intensity": null, "raman_active": true, "kinetic_energy": "Au 72%, In 23%"}, {"frequency_cm-1": 51, "symmetry": "Au (∥ b)", "relative_intensity": 2, "raman_active": false, "kinetic_energy": "Au 96%"}, {"frequency_cm-1": 58, "symmetry": "Bg", "relative_intensity": null, "raman_active": true, "kinetic_energy": "Au 73%, In 25%"}, {"frequency_cm-1": 59, "symmetry": "Ag", "relative_intensity": null, "raman_active": true, "kinetic_energy": "Au 72%, In 24%"}, {"frequency_cm-1": 72, "symmetry": "Ag", "relative_intensity": null, "raman_active": true, "kinetic_energy": "In 57%, Au 36%"}, {"frequency_cm-1": 73, "symmetry": "Bu (⊥ b)", "relative_intensity": 4, "raman_active": false, "kinetic_energy": "Au 62%, In 36%"}, {"frequency_cm-1": 76, "symmetry": "Bg", "relative_intensity": null, "raman_active": true, "kinetic_energy": "Au 54%, In 43%"}, {"frequency_cm-1": 77, "symmetry": "Ag", "relative_intensity": null, "raman_active": true, "kinetic_energy": "In 54%, Au 40%"}, {"frequency_cm-1": 77, "symmetry": "Au (∥ b)", "relative_intensity": 0, "raman_active": false, "kinetic_energy": "In 52%, Au 43%"}, {"frequency_cm-1": 88, "symmetry": "Bu (⊥ b)", "relative_intensity": 4, "raman_active": false, "kinetic_energy": "In 55%, Au 41%"}, {"frequency_cm-1": 88, "symmetry": "Bg", "relative_intensity": null, "raman_active": true, "kinetic_energy": "In 69%, Au 20%"}, {"frequency_cm-1": 94, "symmetry": "Au (∥ b)", "relative_intensity": 0, "raman_active": false, "kinetic_energy": "In 75%"}, {"frequency_cm-1": 148, "symmetry": "Au (∥ b)", "relative_intensity": 13, "raman_active": false, "kinetic_energy": "Au 59%, In 40%"}, {"frequency_cm-1": 149, "symmetry": "Bg", "relative_intensity": null, "raman_active": true, "kinetic_energy": "Au 51%, In 48%"}, {"frequency_cm-1": 151, "symmetry": "Ag", "relative_intensity": null, "raman_active": true, "kinetic_energy": "Au 51%, In 46%"}, {"frequency_cm-1": 155, "symmetry": "Bu (⊥ b)", "relative_intensity": 2, "raman_active": false, "kinetic_energy": "Au 49%, In 49%"}, {"frequency_cm-1": 172, "symmetry": "Au (∥ b)", "relative_intensity": 42, "raman_active": false, "kinetic_energy": "In 73%, Au 16%"}, {"frequency_cm-1": 174, "symmetry": "Ag", "relative_intensity": null, "raman_active": true, "kinetic_energy": "In 67%, Au 18%"}, {"frequency_cm-1": 200, "symmetry": "Bg", "relative_intensity": null, "raman_active": true, "kinetic_energy": "In 75%, Au 22%"}, {"frequency_cm-1": 202, "symmetry": "Bu (⊥ b)", "relative_intensity": 13, "raman_active": false, "kinetic_energy": "In 72%, Au 22%"}, {"frequency_cm-1": 216, "symmetry": "Ag", "relative_intensity": null, "raman_active": true, "kinetic_energy": "S 78%", "motion": "stretches In–S"}, {"frequency_cm-1": 219, "symmetry": "Bu (⊥ b)", "relative_intensity": 43, "raman_active": false, "kinetic_energy": "S 84%", "motion": "stretches In–S"}, {"frequency_cm-1": 238, "symmetry": "Au (∥ b)", "relative_intensity": 46, "raman_active": false, "kinetic_energy": "S 81%", "motion": "stretches Au–S and In–S"}, {"frequency_cm-1": 255, "symmetry": "Bg", "relative_intensity": null, "raman_active": true, "kinetic_energy": "S 89%", "motion": "stretches In–S"}, {"frequency_cm-1": 261, "symmetry": "Au (∥ b)", "relative_intensity": 53, "raman_active": false, "kinetic_energy": "S 86%", "motion": "stretches In–S"}, {"frequency_cm-1": 270, "symmetry": "Ag", "relative_intensity": null, "raman_active": true, "kinetic_energy": "S 89%", "motion": "stretches Au–S"}, {"frequency_cm-1": 272, "symmetry": "Bu (⊥ b)", "relative_intensity": 100, "raman_active": false, "kinetic_energy": "S 89%", "motion": "stretches Au–S"}, {"frequency_cm-1": 273, "symmetry": "Ag", "relative_intensity": null, "raman_active": true, "kinetic_energy": "S 92%", "motion": "stretches In–S"}, {"frequency_cm-1": 280, "symmetry": "Bg", "relative_intensity": null, "raman_active": true, "kinetic_energy": "S 91%", "motion": "stretches Au–S"}, {"frequency_cm-1": 288, "symmetry": "Au (∥ b)", "relative_intensity": 2, "raman_active": false, "kinetic_energy": "S 95%", "motion": "stretches Au–S and In–S"}, {"frequency_cm-1": 291, "symmetry": "Bg", "relative_intensity": null, "raman_active": true, "kinetic_energy": "S 94%", "motion": "stretches In–S and Au–S"}, {"frequency_cm-1": 302, "symmetry": "Bu (⊥ b)", "relative_intensity": 6, "raman_active": false, "kinetic_energy": "S 95%", "motion": "stretches Au–S and In–S"}]}, "ground_state": {"method": "r²SCAN", "program": "dft", "energy_above_hull_meV_per_atom": 42, "magnetic_order": "none"}, "notes_on_the_results": {"notes": ["The Born charges, as means over directions and each element's atoms, are −0.21 for Au, 2.93 for In and −2.72 for S. A line's dipole needn't follow from the mean Born charges, since their principal values run from −0.86 to 0.36 for Au and from −3.94 to −1.87 for S."]}, "run_times": {"this_property": ["r²SCAN DFPT Γ-point phonons, permittivity and Born charges with their ground state (12 atoms, 90 k-points, 7×7×7 k-mesh for the density and further k-points of its own for the field's response): 2.1 min on 16 vCPUs (AMD EPYC)."]}}